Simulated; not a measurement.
{"formula": "Sr5Al2Sn5", "space_group": "C2/m", "property": "electric field gradients and quadrupole couplings", "method": {"name": "r²SCAN", "program": "dft", "known_error": "In our tests on 74 crystals, 83 quadrupole couplings of various elements lay typically 10% from the measured ones, and within 25% four times in five, though small ones can be far off."}, "notes": ["The gradients are for atoms at rest. Vzz is the tensor's principal value of largest size. A coupling is the size of eQVzz/h, for the isotope's tabulated quadrupole moment Q (Stone, IAEA, INDC(NDS)-0833, 2021). A site's number counts its element's sites in the structure's order.", "Spin–orbit coupling is left out, which can move the gradients at and beside Sn. In our tests it moved some heavy elements' by next to nothing, and Bi's in Bi₂Se₃ by over half."], "values": {"sites": {"Sr1": {"Vzz_1e21_V_per_m2": 2.68, "asymmetry": 0.62, "isotope": "87Sr", "quadrupole_coupling_size_MHz": 19.8, "highest_NQR_line_MHz": 3.19}, "Sr2": {"Vzz_1e21_V_per_m2": -1.06, "asymmetry": 0.31, "isotope": "87Sr", "quadrupole_coupling_size_MHz": 7.85, "highest_NQR_line_MHz": 1.3}, "Sr3": {"Vzz_1e21_V_per_m2": 4.76, "asymmetry": 0.46, "isotope": "87Sr", "quadrupole_coupling_size_MHz": 35.1, "highest_NQR_line_MHz": 5.75}, "Al": {"Vzz_1e21_V_per_m2": 1.42, "asymmetry": 0.52, "Vzz_axis": "at 86° to its shortest bond (to Sn)", "isotope": "27Al", "quadrupole_coupling_size_MHz": 5.04, "highest_NQR_line_MHz": 1.44}, "Sn1": {"Vzz_1e21_V_per_m2": -31.7, "asymmetry": 0.45}, "Sn2": {"Vzz_1e21_V_per_m2": -9.67, "asymmetry": 0.29}, "Sn3": {"Vzz_1e21_V_per_m2": 13.5, "asymmetry": 0.36}}}, "structure": {"cell": {"a": 16.97, "b": 4.657, "c": 12.885, "beta": 130.39}, "sites": [["Sr", "2a", 0, 0, 0], ["Sr", "4i", 0.1075, 0, 0.4265], ["Sr", "4i", 0.1996, 0, 0.8279], ["Al", "4i", 0.3613, 0, 0.7407], ["Sn", "2d", 0, 0.5, 0.5], ["Sn", "4i", 0.2473, 0, 0.3134], ["Sn", "4i", 0.4457, 0, 0.1681]], "relaxed_in": "r²SCAN", "starting_structure": "a calculated one from the Alexandria database"}, "ground_state": {"method": "r²SCAN", "program": "dft", "energy_above_hull_meV_per_atom": 92, "magnetic_order": "none"}, "notes_on_the_results": {"notes": ["By Löwdin's projections, Al's p orbital along the axis of Vzz holds 0.76 electrons, and the two across it 0.71 each on average. These counts move charge from anions to cations, so they compare only between sites with like neighbours, and to about 0.03 electron. In our tests an imbalance of under 0.2 electron followed the gradient poorly.", "At Sr1, Sr2, Sr3, Sn1, Sn2 and Sn3, a coarser mesh of k-points may change the gradient by up to a quarter, or by 0.04 × 10²¹ V/m² where it is small."]}, "run_times": {"this_property": ["r²SCAN single point with electric field gradients, 2 runs (12 atoms): 27 s (540 k-points) and 27 s (240 k-points) on 16 vCPUs (Intel Xeon).", "r²SCAN single point (12 atoms, 240 k-points): 21 s on 16 vCPUs (Intel Xeon).", "Together these used 20 vCPU-minutes."]}}